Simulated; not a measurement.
{"formula": "CuCoIrO6", "space_group": "P-1", "property": "Bader charges", "method": {"name": "r²SCAN+U (U = 3 eV on Cu and 2.3 eV on Co), with Bader's analysis of the density", "program": "our DFT code", "known_error": "In our tests on over 100 crystals, our DFT code's and VASP's mean charges of an element differed by 0.01 e in the median, and by about 0.3 e at most, in perchlorates, where our DFT code's match a calculation with all the electrons."}, "notes": ["Sites are numbered by element in the order of the structure's list, and are given only where an element's atoms differ by 0.05 e or more.", "A Bader charge is not an oxidation state: in a salt it's usually smaller, and in an alloy it also counts how the atoms share the space.", "Our own script averages the atoms' charges, and gives any maximum of the density on a bond between two like atoms of a non-metal or metalloid to those atoms.", "Electrons between the atoms, as in an electride, count as an atom's unless the density has a maximum there.", "The values leave out spin–orbit coupling.", "The remaining notes are on the crystal's structure and ground state.", "The magnetic orders were compared without spin–orbit coupling, which is strong on Ir, and can change which is lowest.", "r²SCAN+U can choose the wrong magnetic order, or give one to a crystal that really has none.", "With a U, an order of the d orbitals can distort a crystal far more than it really does."], "caution": "The crystal's structure or ground state is in some doubt; see the notes after the results.", "structure": {"cell": {"a": 4.853, "b": 4.877, "c": 8.659, "alpha": 92.13, "beta": 92.17, "gamma": 117.65}, "sites": [["Cu", "1a", 0, 0, 0], ["Cu", "1b", 0, 0, 0.5], ["Co", "2i", 0.3289, 0.6783, 0.2501], ["Ir", "2i", 0.3356, 0.6613, 0.7504], ["O", "2i", 0.0083, 0.6488, 0.8672], ["O", "2i", 0.011, 0.6671, 0.3717], ["O", "2i", 0.3368, 0.9924, 0.1282], ["O", "2i", 0.349, 0.9892, 0.6321], ["O", "2i", 0.3703, 0.383, 0.367], ["O", "2i", 0.3784, 0.3657, 0.8679]], "relaxed_in": "r²SCAN+U (U = 3 eV on Cu and 2.3 eV on Co)", "starting_structure": "a calculated one from the Alexandria database"}, "values": {"mean_charges_e": {"Cu": 1.33, "Co": 1.57, "Ir": 2.33, "O": -0.87}, "charges_of_unlike_sites_e": {"O1": -0.88, "O2": -0.92, "O3": -0.91, "O4": -0.88, "O5": -0.82, "O6": -0.82}, "mean_basin_volumes_Å3": {"Cu": 9.1, "Co": 6.9, "Ir": 10.3, "O": 10.7}}, "ground_state": {"method": "r²SCAN+U", "program": "our DFT code", "energy_above_hull_meV_per_atom": 120, "magnetic_order": "antiferromagnetic"}, "notes_on_the_results": {"notes": ["The remaining notes are on the crystal's structure and ground state.", "The crystal's structure is within 0.1 Å of space group C2/c.", "The crystal's relaxation began in space group P-31c with 18 atoms in the primitive cell, and didn't keep that symmetry.", "The crystal comes out as a metal with its U, which suits insulators: a U favours moments, and an order of charges or orbitals that would open a gap can be missed."]}, "run_times": {"this_property": ["Our DFT code, r²SCAN+U single point with Bader charges (36 atoms, 250 k-points, spin-polarised): 31 min on 16 vCPUs (Intel Xeon)."]}}